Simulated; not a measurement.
{"formula": "C5H16NO5P", "space_group": "P-1", "property": "band gap under pressure", "method": {"name": "r²SCAN+rVV10, from cells of slightly less and more volume with the shape and atoms relaxed, at 0 K", "program": "dft", "known_error": "In our tests of r²SCAN on nine mostly stiff crystals without moments, the gap's dE/d ln V was on average 1.0 eV from the measured one and its dE/dP 7 meV per GPa, though a soft crystal's error per GPa can be many times that."}, "notes": ["Its molecules, chains or layers are only weakly bound to one another, so the modulus, and any slope per GPa, is rough.", "The remaining notes are on the crystal's structure and ground state.", "In a crystal of molecules, the gap in r²SCAN+rVV10 was typically 35 to 45% narrower than by G₀W₀ in our tests."], "caution": "Some of these results are doubtful; see the notes after them.", "structure": {"cell": {"a": 6.784, "b": 7.717, "c": 9.248, "alpha": 83.75, "beta": 71.42, "gamma": 74.46}, "sites": [["C", "2i", -0.0128, 0.3333, 0.1534], ["C", "2i", 0.0924, 0.2097, 0.3826], ["C", "2i", 0.1165, 0.1685, 0.0587], ["C", "2i", 0.2082, 0.5279, 0.6025], ["C", "2i", 0.2451, 0.823, 0.6421], ["H", "2i", 0.0242, 0.068, 0.0755], ["H", "2i", 0.0305, 0.2026, 0.5068], ["H", "2i", 0.0631, 0.2297, 0.8537], ["H", "2i", 0.0861, 0.4283, 0.1394], ["H", "2i", 0.0973, 0.4411, 0.6325], ["H", "2i", 0.158, 0.9552, 0.6884], ["H", "2i", 0.1548, 0.6008, 0.8814], ["H", "2i", 0.1675, 0.0761, 0.336], ["H", "2i", 0.206, 0.2943, 0.3457], ["H", "2i", 0.2625, 0.552, 0.4796], ["H", "2i", 0.3103, 0.8326, 0.5183], ["H", "2i", 0.2641, 0.1058, 0.0875], ["H", "2i", 0.3717, 0.7601, 0.6934], ["H", "2i", 0.3436, 0.4695, 0.6463], ["H", "2i", 0.4705, 0.6439, 0.9242], ["H", "2i", 0.4155, 0.1937, 0.8118], ["P", "2i", 0.3271, 0.6989, 0.1708], ["O", "2i", 0.0877, 0.7638, 0.242], ["O", "2i", 0.1757, 0.2276, 0.904], ["O", "2i", 0.3904, 0.7495, -0.0054], ["O", "2i", 0.4274, 0.8178, 0.2437], ["O", "2i", 0.4211, 0.5007, 0.1956], ["N", "2i", 0.0924, 0.7044, 0.6775]], "relaxed_in": "r²SCAN+rVV10", "starting_structure": "a measured one from the Crystallography Open Database"}, "values": {"gap_slope_with_pressure_meV_per_GPa": 208, "gap_slope_with_log_volume_eV": -2.76, "least_direct_gap_slope_with_log_volume_eV": null, "hydrostatic_bulk_modulus_GPa": 13.2}, "ground_state": {"method": "r²SCAN+rVV10", "program": "dft", "energy_above_hull_meV_per_atom": 108, "band_gap_eV": 5.85, "magnetic_order": "none"}, "notes_on_the_results": {"notes": ["With 2% less and more volume (steps of 0.02 in ln V), and the shape and atoms relaxed, the pressure changes by +0.29 and −0.24 GPa, which is a bulk modulus of 13.2 GPa. Each 1% of volume changes a by 0.29%, b by 0.94% and c by 0.12%, and the angles too.", "The r²SCAN+rVV10 gap changes by +59 meV when squeezed and by −51 meV when stretched, so dE/d ln V is −2.76 eV and dE/dP is 208.5 meV per GPa.", "The least direct gap changes by +60 meV when squeezed and by −51 meV when stretched. Those make no single slope. The squeezed side alone gives a dE/d ln V of −3.01 eV and the stretched side −2.56, and neither counts as a result.", "The remaining notes are on the crystal's structure and ground state.", "Its volume ends 7% smaller and its cell's b ends 7% shorter than in the measured structure from which it began. The calculation leaves out thermal and zero-point expansion."]}, "run_times": {"this_property": ["r²SCAN+rVV10 relaxation in a fixed cell, 11 runs (56 atoms, 100 k-points): from 19 s (1 step) to 2.1 min (8 steps) on 16 vCPUs, summing to 11 min.", "r²SCAN+rVV10 single point with band energies, 3 runs (56 atoms, 24 k-points, bands at 76 k-points): 12 to 43 s each on 16 vCPUs, summing to 69 s.", "Together these used 3.3 vCPU-hours."]}}